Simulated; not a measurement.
{"formula": "Li3NbO4", "space_group": "I-43m", "property": "barrier to an ion's migration", "of": {"ion": "Li", "charge": 1, "mechanism": "vacancy", "path": "the easiest"}, "method": {"name": "r²SCAN in a supercell, on paths from nudged elastic bands in the learned potential PET-MAD", "program": "The DFT code, with UPET 0.3.1 and ASE 3.30 for the paths", "known_error": "For vacancies of singly charged cations in eleven crystals in our tests, plain r²SCAN missed measured barriers by 0.1 eV on average, and at worst by 0.3 eV."}, "notes": ["The barrier is the least energy, above the lowest form of one isolated vacancy, at which the hops that were found join into an endless path. The energy to make the vacancy, its binding to other defects, and zero-point motion are left out.", "The supercell has 64 atoms and repeats every 8.4 Å, with the crystal's lattice held. The vacancy is made by removing Li⁺, against a uniform background charge, so no polaron goes with it.", "The potential's own values and the size corrections come from structures that the learned potential PET-MAD relaxed and DFT didn't. The potential was trained on r²SCAN, and has no notion of charge.", "Each energy has its own size correction, for the strain between the defect and its periodic copies, which the potential finds in a cell of 256 atoms.", "Fixed settings of the search for hops, unless a run says otherwise: BFGS relaxes the defect's forms to 0.015 eV/Å or for 150 steps, whichever comes first. A band starts with 5 to 9 images between its ends, and has springs of 1 eV/Å² and the improved tangent. FIRE moves it to 0.3 eV/Å or for 25 steps, and then, with its top image climbing and looser limits for the others, to 0.04 eV/Å or for 80 steps. A band that passes a resting place is split there. A top image that hasn't settled is then moved on its own, by BFGS. A hop is given up if its ends relax to other places, if over 0.12 eV/Å is left on its top image, or if an atom jumps over 2.2 Å between images. In a larger cell BFGS relaxes each form and saddle to 0.01 eV/Å or for 110 steps, with a saddle kept from moving along its band. Any band still running 120 minutes into the search is stopped, and so is any relaxation at 180 minutes.", "Fixed settings of DFT's correction of a hop: it takes up to 10 quasi-Newton steps, which start from the potential's force constants and move no atom over 0.2 Å. They end once the next is predicted to change the energy by under 0.02 eV, or 0.06 after the last that is allowed, and that change is added. A saddle whose first forces reach 0.15 eV/Å (rms) is also tested by a step off it, if any step is left.", "The remaining notes are on the crystal's structure and ground state.", "In a wide-gap oxide of Ti, V, Nb, Ta, Mo or W, the gap in r²SCAN is typically 0 to 15% below the measured edge of absorption, by our tests."], "caution": "Some of these results are doubtful; see the notes after them.", "values": {"barrier_eV": 0.54, "path_crosses_the_crystal": "in all three directions", "hops_calculated_in_DFT": [{"between": "two Li sites", "length_Å": 2.89, "saddle_above_the_lowest_form_eV": 0.54}], "neighbours_of_the_moving_ion": {"at_the_limiting_saddle": "4 O at 1.80 to 2.10 Å and 2 Li at 2.26 Å", "nearest_other_atom_there": "Nb at 3.00 Å", "nearest_O_there_had_they_not_moved": "1.66 to 2.15 Å", "nearest_O_when_it_is_on_its_lattice_site": "6 at 2.04 to 2.36 Å"}, "size_correction_in_the_barrier_eV": 0.01, "by_the_learned_potential_alone": {"barrier_eV": 0.54, "energies_along_the_limiting_hop_without_size_correction_eV": [0.0, 0.2, 0.46, 0.54, 0.45, 0.19, 0.0], "limiting_hop_bows_by_Å": 0.5}}, "structure": {"cell": {"a": 8.397}, "sites": [["Li", "24g", 0.121, 0.121, 0.3938], ["Nb", "8c", 0.3594, 0.3594, 0.3594], ["O", "8c", 0.1134, 0.1134, 0.1134], ["O", "24g", 0.1229, 0.1229, 0.6373]], "relaxed_in": "r²SCAN", "starting_structure": "a measured one from the Crystallography Open Database"}, "ground_state": {"method": "r²SCAN", "program": "dft", "energy_above_hull_meV_per_atom": 0, "magnetic_order": "none"}, "notes_on_the_results": {"notes": ["For the vacancy, DFT's energy is that of a structure which the potential relaxed and DFT didn't, since DFT's forces on it were already small.", "On the potential's vacancy and saddle, r²SCAN found forces of 0.07 eV/Å (rms). Relaxing the saddle in r²SCAN moved atoms by up to 0.07 Å. That took 1 step for the saddle.", "In the supercell the potential has 0.54 eV for the saddle that limits its own easiest path, and on the same structures, with no atom moved, a second potential, PET-OMat, has 0.53 eV.", "The search follows a limited number of forms and hops, and can miss a lower path. Of 4 candidate hops, 3 were followed to a saddle."]}, "run_times": {"this_property": ["The learned potential PET-MAD, relaxations and nudged elastic bands for a vacancy's hops (63 atoms, at least 3 paths, minima and saddles relaxed again with 255 atoms): 1.8 min on 16 vCPUs (AMD EPYC).", "The learned potential PET-MAD, finite-difference Hessian to precondition DFT's steps, 2 runs (63 atoms): 43 to 44 s each on 4 vCPUs (Intel Xeon).", "r²SCAN single point, 3 runs (63 atoms, 1 k-point, charged cell): 13 to 16 s each on 4 vCPUs (AMD EPYC), summing to 44 s.", "Together these used 37 vCPU-minutes."]}}